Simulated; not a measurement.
{"series": "Pairs of H in oxygen vacancies in amorphous In–Ga–Zn oxides with In:Ga = 1:1", "what_changes": "Zn's share of the cations, and the rate of cooling where the members' names differ in it", "about": "These values are gathered from the members' own records, and the series may have further members that aren't given here. A pair of members is compared in the methods that have both. The methods disagree on it if two put it in opposite orders, each by more than any stated margin, and it's otherwise too close to tell if one is within that margin. Signs are counted likewise. A percentage is null where the mean size is within the margin. Agreement between methods doesn't show that they're right.", "quantities": [{"quantity": "the share of sites that aren't at charge +2 with the Fermi level at the conduction edge, before any hop, in %", "methods_and_checks": ["Plane-wave PAW DFT, in periodic amorphous cells of about 72 metal atoms that a learned potential quenched and r²SCAN relaxed. r²SCAN found the structures, and the hybrids are single points there. DD-PBE0 has 1/ε∞ of exact exchange, and HISS is a double range-separated hybrid. \"HSE06, relaxed\" is no single point, but has each structure converged again in HSE06. At each charge DFT relaxed starting structures about the site, and for a full shell that stayed there a learned potential proposed more. The lowest form at the site was taken, which needn't be the lowest in the cell. Where hops were searched, it then settled, step by step, into any lower minimum that it reaches with its electrons kept, either over less than 0.2 eV or, if that minimum is no hop away, by a way no higher than its lowest hop. Values are for the settled form unless they say otherwise. At charge 0 only forms with both H on metals were searched, and others may lie lower. At +2, which was searched less widely, the pair is H₂, or one H on metal with a hydroxyl near it. A formation energy has the Fermi level at the conduction edge, counts O from ½O₂ and H from ½H₂ at rest, and has Kumagai and Oba's correction for a charge's images. A level (q/q′) is the Fermi level at which those charges tie. Levels are counted from the same method's conduction edge in the perfect cell, with its atoms at rest, so a negative one is in the gap and a positive one in the band. A site that traps nothing in r²SCAN counts as a donor in the hybrids too, in which no search was made. From each method's conduction edge, 29 levels lay on average 0.57 eV higher in r²SCAN than in the RPA with G₀W₀'s edge, and 0.40 higher in HSE06 (19 and 14% of G₀W₀'s gap). DD-PBE0's and HISS's differed from the RPA's by 2 and 5% of it (root mean squares), though their gaps are 17% wider. In a larger sample r²SCAN's offset from the RPA was about 60% greater in Ga₂O₃ than in In-rich films, and HSE06's 35% (from seven and eight levels), so both probably understate a fall in levels with Ga. Shallow forms may ionise in a larger cell, and are commonest in films with little Ga. We found no measured thermodynamic level or formation energy of this defect in an amorphous film, so those and their trends with composition are unchecked. HSE06's gap of amorphous InGaZnO₄ is 21% under measured ones, and DD-PBE0's and HISS's are 8 to 9% over."], "members": [{"member": "In:Ga:Zn = 1:1:0, cooled at 10 K/ps", "note": "Of 8 sites.", "r²SCAN": 0.0, "HSE06": 0.0, "DD-PBE0": 62.0, "HISS": 62.0}, {"member": "In:Ga:Zn = 1:1:1, cooled at 10 K/ps", "note": "Of 16 sites.", "r²SCAN": 0.0, "HSE06": 0.0, "DD-PBE0": 31.0, "HISS": 25.0}, {"member": "In:Ga:Zn = 1:1:2, cooled at 30 K/ps", "note": "Of 8 sites.", "r²SCAN": 0.0, "HSE06": 12.0, "DD-PBE0": 62.0, "HISS": 50.0}, {"member": "In:Ga:Zn = 1:1:4, cooled at 10 K/ps", "note": "Of 6 sites.", "r²SCAN": 0.0, "HSE06": 0.0, "DD-PBE0": 50.0, "HISS": 33.0}], "agreement": {"margin": 29.0, "all methods": {"on_each_member's_sign": {"agree": 0, "disagree": 0, "too_close_to_tell": 4}, "on_each_pair's_order": {"agree": 0, "disagree": 0, "too_close_to_tell": 6}}, "HSE06 against r²SCAN": {"on_each_member's_sign": {"agree": 0, "disagree": 0, "too_close_to_tell": 4}, "on_each_pair's_order": {"agree": 0, "disagree": 0, "too_close_to_tell": 6}, "mean_difference": 3.0, "mean_absolute_difference_as_percent_of_the_mean_size": null, "mean_absolute_difference_in_changes_between_members_as_percent_of_their_mean_size": null}, "DD-PBE0 against r²SCAN": {"on_each_member's_sign": {"agree": 0, "disagree": 0, "too_close_to_tell": 4}, "on_each_pair's_order": {"agree": 0, "disagree": 0, "too_close_to_tell": 6}, "mean_difference": 51.2, "mean_absolute_difference_as_percent_of_the_mean_size": null, "mean_absolute_difference_in_changes_between_members_as_percent_of_their_mean_size": null}, "HISS against r²SCAN": {"on_each_member's_sign": {"agree": 0, "disagree": 0, "too_close_to_tell": 4}, "on_each_pair's_order": {"agree": 0, "disagree": 0, "too_close_to_tell": 6}, "mean_difference": 42.5, "mean_absolute_difference_as_percent_of_the_mean_size": null, "mean_absolute_difference_in_changes_between_members_as_percent_of_their_mean_size": null}}}, {"quantity": "the mean over sites of the level (+2/0) from the conduction edge, in eV", "methods_and_checks": ["Plane-wave PAW DFT, in periodic amorphous cells of about 72 metal atoms that a learned potential quenched and r²SCAN relaxed. r²SCAN found the structures, and the hybrids are single points there. DD-PBE0 has 1/ε∞ of exact exchange, and HISS is a double range-separated hybrid. \"HSE06, relaxed\" is no single point, but has each structure converged again in HSE06. At each charge DFT relaxed starting structures about the site, and for a full shell that stayed there a learned potential proposed more. The lowest form at the site was taken, which needn't be the lowest in the cell. Where hops were searched, it then settled, step by step, into any lower minimum that it reaches with its electrons kept, either over less than 0.2 eV or, if that minimum is no hop away, by a way no higher than its lowest hop. Values are for the settled form unless they say otherwise. At charge 0 only forms with both H on metals were searched, and others may lie lower. At +2, which was searched less widely, the pair is H₂, or one H on metal with a hydroxyl near it. A formation energy has the Fermi level at the conduction edge, counts O from ½O₂ and H from ½H₂ at rest, and has Kumagai and Oba's correction for a charge's images. A level (q/q′) is the Fermi level at which those charges tie. Levels are counted from the same method's conduction edge in the perfect cell, with its atoms at rest, so a negative one is in the gap and a positive one in the band. A site that has no such form, as one that traps nothing, has no value. Two sites of a cell that give the same values, as where they lead to one form, count once. The methods share their sites, so they can agree on a difference that is only the sites' scatter, and the margin is only about one standard error of a difference. From each method's conduction edge, 29 levels lay on average 0.57 eV higher in r²SCAN than in the RPA with G₀W₀'s edge, and 0.40 higher in HSE06 (19 and 14% of G₀W₀'s gap). DD-PBE0's and HISS's differed from the RPA's by 2 and 5% of it (root mean squares), though their gaps are 17% wider. In a larger sample r²SCAN's offset from the RPA was about 60% greater in Ga₂O₃ than in In-rich films, and HSE06's 35% (from seven and eight levels), so both probably understate a fall in levels with Ga. Shallow forms may ionise in a larger cell, and are commonest in films with little Ga. We found no measured thermodynamic level or formation energy of this defect in an amorphous film, so those and their trends with composition are unchecked. HSE06's gap of amorphous InGaZnO₄ is 21% under measured ones, and DD-PBE0's and HISS's are 8 to 9% over."], "members": [{"member": "In:Ga:Zn = 1:1:0, cooled at 10 K/ps", "note": "Over 7 of 8 sites, with a standard error of about 0.08.", "r²SCAN": 0.63, "HSE06": 0.46, "DD-PBE0": 0.05, "HISS": 0.07, "HSE06, relaxed": 0.42}, {"member": "In:Ga:Zn = 1:1:1, cooled at 10 K/ps", "note": "Over 14 of 16 sites, with a standard error of about 0.06.", "r²SCAN": 0.75, "HSE06": 0.58, "DD-PBE0": 0.18, "HISS": 0.22, "HSE06, relaxed": 0.55}, {"member": "In:Ga:Zn = 1:1:2, cooled at 30 K/ps", "note": "Over 8 of 8 sites, with a standard error of about 0.08.", "r²SCAN": 0.57, "HSE06": 0.36, "DD-PBE0": -0.06, "HISS": -0.03, "HSE06, relaxed": 0.33}, {"member": "In:Ga:Zn = 1:1:4, cooled at 10 K/ps", "note": "Over 5 of 6 sites, with a standard error of about 0.10.", "r²SCAN": 0.61, "HSE06": 0.42, "DD-PBE0": 0.03, "HISS": 0.05, "HSE06, relaxed": 0.39}], "agreement": {"margin": 0.14, "all methods": {"on_each_member's_sign": {"agree": 1, "disagree": 0, "too_close_to_tell": 3}, "on_each_pair's_order": {"agree": 1, "disagree": 0, "too_close_to_tell": 5}}, "HSE06 against r²SCAN": {"on_each_member's_sign": {"agree": 4, "disagree": 0}, "on_each_pair's_order": {"agree": 1, "disagree": 0, "too_close_to_tell": 5}, "mean_difference": -0.185, "mean_absolute_difference_as_percent_of_the_mean_size": 28.9, "mean_absolute_difference_in_changes_between_members_as_percent_of_their_mean_size": null}, "DD-PBE0 against r²SCAN": {"on_each_member's_sign": {"agree": 1, "disagree": 0, "too_close_to_tell": 3}, "on_each_pair's_order": {"agree": 1, "disagree": 0, "too_close_to_tell": 5}, "mean_difference": -0.59, "mean_absolute_difference_as_percent_of_the_mean_size": 92.2, "mean_absolute_difference_in_changes_between_members_as_percent_of_their_mean_size": null}, "HISS against r²SCAN": {"on_each_member's_sign": {"agree": 1, "disagree": 0, "too_close_to_tell": 3}, "on_each_pair's_order": {"agree": 1, "disagree": 0, "too_close_to_tell": 5}, "mean_difference": -0.562, "mean_absolute_difference_as_percent_of_the_mean_size": 87.9, "mean_absolute_difference_in_changes_between_members_as_percent_of_their_mean_size": null}, "HSE06, relaxed against r²SCAN": {"on_each_member's_sign": {"agree": 4, "disagree": 0}, "on_each_pair's_order": {"agree": 1, "disagree": 0, "too_close_to_tell": 5}, "mean_difference": -0.217, "mean_absolute_difference_as_percent_of_the_mean_size": 34.0, "mean_absolute_difference_in_changes_between_members_as_percent_of_their_mean_size": null}}}, {"quantity": "the mean over sites of the level (+2/0) from the conduction edge once each charge has made the most downhill of its lowest few hops, if any, in eV", "methods_and_checks": ["Plane-wave PAW DFT, in periodic amorphous cells of about 72 metal atoms that a learned potential quenched and r²SCAN relaxed. r²SCAN found the structures, and the hybrids are single points there. DD-PBE0 has 1/ε∞ of exact exchange, and HISS is a double range-separated hybrid. \"HSE06, relaxed\" is no single point, but has each structure converged again in HSE06. At each charge DFT relaxed starting structures about the site, and for a full shell that stayed there a learned potential proposed more. The lowest form at the site was taken, which needn't be the lowest in the cell. Where hops were searched, it then settled, step by step, into any lower minimum that it reaches with its electrons kept, either over less than 0.2 eV or, if that minimum is no hop away, by a way no higher than its lowest hop. Values are for the settled form unless they say otherwise. At charge 0 only forms with both H on metals were searched, and others may lie lower. At +2, which was searched less widely, the pair is H₂, or one H on metal with a hydroxyl near it. A formation energy has the Fermi level at the conduction edge, counts O from ½O₂ and H from ½H₂ at rest, and has Kumagai and Oba's correction for a charge's images. A level (q/q′) is the Fermi level at which those charges tie. Levels are counted from the same method's conduction edge in the perfect cell, with its atoms at rest, so a negative one is in the gap and a positive one in the band. A site that has no such form, as one that traps nothing, has no value. Two sites of a cell that give the same values, as where they lead to one form, count once. The methods share their sites, so they can agree on a difference that is only the sites' scatter, and the margin is only about one standard error of a difference. From each method's conduction edge, 29 levels lay on average 0.57 eV higher in r²SCAN than in the RPA with G₀W₀'s edge, and 0.40 higher in HSE06 (19 and 14% of G₀W₀'s gap). DD-PBE0's and HISS's differed from the RPA's by 2 and 5% of it (root mean squares), though their gaps are 17% wider. In a larger sample r²SCAN's offset from the RPA was about 60% greater in Ga₂O₃ than in In-rich films, and HSE06's 35% (from seven and eight levels), so both probably understate a fall in levels with Ga. Shallow forms may ionise in a larger cell, and are commonest in films with little Ga. We found no measured thermodynamic level or formation energy of this defect in an amorphous film, so those and their trends with composition are unchecked. HSE06's gap of amorphous InGaZnO₄ is 21% under measured ones, and DD-PBE0's and HISS's are 8 to 9% over."], "members": [{"member": "In:Ga:Zn = 1:1:0, cooled at 10 K/ps", "note": "Over 7 of 8 sites, with a standard error of about 0.09.", "r²SCAN": 0.58, "HSE06": 0.42, "DD-PBE0": 0.02, "HISS": 0.04, "HSE06, relaxed": 0.38}, {"member": "In:Ga:Zn = 1:1:1, cooled at 10 K/ps", "note": "Over 14 of 16 sites, with a standard error of about 0.07.", "r²SCAN": 0.67, "HSE06": 0.49, "DD-PBE0": 0.1, "HISS": 0.18, "HSE06, relaxed": 0.46}, {"member": "In:Ga:Zn = 1:1:2, cooled at 30 K/ps", "note": "Over 8 of 8 sites, with a standard error of about 0.09.", "r²SCAN": 0.49, "HSE06": 0.27, "DD-PBE0": -0.14, "HISS": -0.06, "HSE06, relaxed": 0.24}, {"member": "In:Ga:Zn = 1:1:4, cooled at 10 K/ps", "note": "Over 5 of 6 sites, with a standard error of about 0.10.", "r²SCAN": 0.54, "HSE06": 0.34, "DD-PBE0": -0.05, "HISS": -0.03, "HSE06, relaxed": 0.31}], "agreement": {"margin": 0.14, "all methods": {"on_each_member's_sign": {"agree": 0, "disagree": 0, "too_close_to_tell": 4}, "on_each_pair's_order": {"agree": 1, "disagree": 0, "too_close_to_tell": 5}}, "HSE06 against r²SCAN": {"on_each_member's_sign": {"agree": 4, "disagree": 0}, "on_each_pair's_order": {"agree": 1, "disagree": 0, "too_close_to_tell": 5}, "mean_difference": -0.19, "mean_absolute_difference_as_percent_of_the_mean_size": 33.3, "mean_absolute_difference_in_changes_between_members_as_percent_of_their_mean_size": null}, "DD-PBE0 against r²SCAN": {"on_each_member's_sign": {"agree": 0, "disagree": 0, "too_close_to_tell": 4}, "on_each_pair's_order": {"agree": 1, "disagree": 0, "too_close_to_tell": 5}, "mean_difference": -0.588, "mean_absolute_difference_as_percent_of_the_mean_size": 103.1, "mean_absolute_difference_in_changes_between_members_as_percent_of_their_mean_size": null}, "HISS against r²SCAN": {"on_each_member's_sign": {"agree": 1, "disagree": 0, "too_close_to_tell": 3}, "on_each_pair's_order": {"agree": 1, "disagree": 0, "too_close_to_tell": 5}, "mean_difference": -0.537, "mean_absolute_difference_as_percent_of_the_mean_size": 94.3, "mean_absolute_difference_in_changes_between_members_as_percent_of_their_mean_size": null}, "HSE06, relaxed against r²SCAN": {"on_each_member's_sign": {"agree": 4, "disagree": 0}, "on_each_pair's_order": {"agree": 1, "disagree": 0, "too_close_to_tell": 5}, "mean_difference": -0.223, "mean_absolute_difference_as_percent_of_the_mean_size": 39.0, "mean_absolute_difference_in_changes_between_members_as_percent_of_their_mean_size": null}}}, {"quantity": "the mean over sites of the formation energy at charge +2, in eV", "methods_and_checks": ["Plane-wave PAW DFT, in periodic amorphous cells of about 72 metal atoms that a learned potential quenched and r²SCAN relaxed. r²SCAN found the structures, and the hybrids are single points there. DD-PBE0 has 1/ε∞ of exact exchange, and HISS is a double range-separated hybrid. \"HSE06, relaxed\" is no single point, but has each structure converged again in HSE06. At each charge DFT relaxed starting structures about the site, and for a full shell that stayed there a learned potential proposed more. The lowest form at the site was taken, which needn't be the lowest in the cell. Where hops were searched, it then settled, step by step, into any lower minimum that it reaches with its electrons kept, either over less than 0.2 eV or, if that minimum is no hop away, by a way no higher than its lowest hop. Values are for the settled form unless they say otherwise. At charge 0 only forms with both H on metals were searched, and others may lie lower. At +2, which was searched less widely, the pair is H₂, or one H on metal with a hydroxyl near it. A formation energy has the Fermi level at the conduction edge, counts O from ½O₂ and H from ½H₂ at rest, and has Kumagai and Oba's correction for a charge's images. A level (q/q′) is the Fermi level at which those charges tie. Levels are counted from the same method's conduction edge in the perfect cell, with its atoms at rest, so a negative one is in the gap and a positive one in the band. A site that has no such form, as one that traps nothing, has no value. Two sites of a cell that give the same values, as where they lead to one form, count once. The methods share their sites, so they can agree on a difference that is only the sites' scatter, and the margin is only about one standard error of a difference. From each method's conduction edge, 29 levels lay on average 0.57 eV higher in r²SCAN than in the RPA with G₀W₀'s edge, and 0.40 higher in HSE06 (19 and 14% of G₀W₀'s gap). DD-PBE0's and HISS's differed from the RPA's by 2 and 5% of it (root mean squares), though their gaps are 17% wider. In a larger sample r²SCAN's offset from the RPA was about 60% greater in Ga₂O₃ than in In-rich films, and HSE06's 35% (from seven and eight levels), so both probably understate a fall in levels with Ga. Shallow forms may ionise in a larger cell, and are commonest in films with little Ga. We found no measured thermodynamic level or formation energy of this defect in an amorphous film, so those and their trends with composition are unchecked. HSE06's gap of amorphous InGaZnO₄ is 21% under measured ones, and DD-PBE0's and HISS's are 8 to 9% over."], "members": [{"member": "In:Ga:Zn = 1:1:0, cooled at 10 K/ps", "note": "Over 7 of 8 sites, with a standard error of about 0.13.", "r²SCAN": 2.84, "HSE06": 3.05, "DD-PBE0": 3.87, "HISS": 4.03, "HSE06, relaxed": 3.12}, {"member": "In:Ga:Zn = 1:1:1, cooled at 10 K/ps", "note": "Over 15 of 16 sites, with a standard error of about 0.11.", "r²SCAN": 2.44, "HSE06": 2.67, "DD-PBE0": 3.49, "HISS": 3.61, "HSE06, relaxed": 2.73}, {"member": "In:Ga:Zn = 1:1:2, cooled at 30 K/ps", "note": "Over 8 of 8 sites, with a standard error of about 0.08.", "r²SCAN": 2.57, "HSE06": 2.82, "DD-PBE0": 3.67, "HISS": 3.74, "HSE06, relaxed": 2.88}, {"member": "In:Ga:Zn = 1:1:4, cooled at 10 K/ps", "note": "Over 5 of 6 sites, with a standard error of about 0.15.", "r²SCAN": 2.52, "HSE06": 2.81, "DD-PBE0": 3.6, "HISS": 3.73, "HSE06, relaxed": 2.86}], "agreement": {"margin": 0.21, "all methods": {"on_each_member's_sign": {"agree": 4, "disagree": 0}, "on_each_pair's_order": {"agree": 2, "disagree": 0, "too_close_to_tell": 4}}, "HSE06 against r²SCAN": {"on_each_member's_sign": {"agree": 4, "disagree": 0}, "on_each_pair's_order": {"agree": 3, "disagree": 0, "too_close_to_tell": 3}, "mean_difference": 0.245, "mean_absolute_difference_as_percent_of_the_mean_size": 9.5, "mean_absolute_difference_in_changes_between_members_as_percent_of_their_mean_size": null}, "DD-PBE0 against r²SCAN": {"on_each_member's_sign": {"agree": 4, "disagree": 0}, "on_each_pair's_order": {"agree": 2, "disagree": 0, "too_close_to_tell": 4}, "mean_difference": 1.07, "mean_absolute_difference_as_percent_of_the_mean_size": 41.1, "mean_absolute_difference_in_changes_between_members_as_percent_of_their_mean_size": null}, "HISS against r²SCAN": {"on_each_member's_sign": {"agree": 4, "disagree": 0}, "on_each_pair's_order": {"agree": 3, "disagree": 0, "too_close_to_tell": 3}, "mean_difference": 1.19, "mean_absolute_difference_as_percent_of_the_mean_size": 45.7, "mean_absolute_difference_in_changes_between_members_as_percent_of_their_mean_size": null}, "HSE06, relaxed against r²SCAN": {"on_each_member's_sign": {"agree": 4, "disagree": 0}, "on_each_pair's_order": {"agree": 3, "disagree": 0, "too_close_to_tell": 3}, "mean_difference": 0.305, "mean_absolute_difference_as_percent_of_the_mean_size": 11.8, "mean_absolute_difference_in_changes_between_members_as_percent_of_their_mean_size": null}}}, {"quantity": "the mean over sites of the formation energy at charge 0, in eV", "methods_and_checks": ["Plane-wave PAW DFT, in periodic amorphous cells of about 72 metal atoms that a learned potential quenched and r²SCAN relaxed. r²SCAN found the structures, and the hybrids are single points there. DD-PBE0 has 1/ε∞ of exact exchange, and HISS is a double range-separated hybrid. \"HSE06, relaxed\" is no single point, but has each structure converged again in HSE06. At each charge DFT relaxed starting structures about the site, and for a full shell that stayed there a learned potential proposed more. The lowest form at the site was taken, which needn't be the lowest in the cell. Where hops were searched, it then settled, step by step, into any lower minimum that it reaches with its electrons kept, either over less than 0.2 eV or, if that minimum is no hop away, by a way no higher than its lowest hop. Values are for the settled form unless they say otherwise. At charge 0 only forms with both H on metals were searched, and others may lie lower. At +2, which was searched less widely, the pair is H₂, or one H on metal with a hydroxyl near it. A formation energy has the Fermi level at the conduction edge, counts O from ½O₂ and H from ½H₂ at rest, and has Kumagai and Oba's correction for a charge's images. A level (q/q′) is the Fermi level at which those charges tie. Levels are counted from the same method's conduction edge in the perfect cell, with its atoms at rest, so a negative one is in the gap and a positive one in the band. A site that has no such form, as one that traps nothing, has no value. Two sites of a cell that give the same values, as where they lead to one form, count once. The methods share their sites, so they can agree on a difference that is only the sites' scatter, and the margin is only about one standard error of a difference. From each method's conduction edge, 29 levels lay on average 0.57 eV higher in r²SCAN than in the RPA with G₀W₀'s edge, and 0.40 higher in HSE06 (19 and 14% of G₀W₀'s gap). DD-PBE0's and HISS's differed from the RPA's by 2 and 5% of it (root mean squares), though their gaps are 17% wider. In a larger sample r²SCAN's offset from the RPA was about 60% greater in Ga₂O₃ than in In-rich films, and HSE06's 35% (from seven and eight levels), so both probably understate a fall in levels with Ga. Shallow forms may ionise in a larger cell, and are commonest in films with little Ga. We found no measured thermodynamic level or formation energy of this defect in an amorphous film, so those and their trends with composition are unchecked. HSE06's gap of amorphous InGaZnO₄ is 21% under measured ones, and DD-PBE0's and HISS's are 8 to 9% over."], "members": [{"member": "In:Ga:Zn = 1:1:0, cooled at 10 K/ps", "note": "Over 8 of 8 sites, with a standard error of about 0.09.", "r²SCAN": 4.1, "HSE06": 3.99, "DD-PBE0": 4.0, "HISS": 4.23, "HSE06, relaxed": 3.99}, {"member": "In:Ga:Zn = 1:1:1, cooled at 10 K/ps", "note": "Over 15 of 16 sites, with a standard error of about 0.12.", "r²SCAN": 3.93, "HSE06": 3.81, "DD-PBE0": 3.82, "HISS": 4.03, "HSE06, relaxed": 3.81}, {"member": "In:Ga:Zn = 1:1:2, cooled at 30 K/ps", "note": "Over 8 of 8 sites, with a standard error of about 0.11.", "r²SCAN": 3.72, "HSE06": 3.54, "DD-PBE0": 3.54, "HISS": 3.68, "HSE06, relaxed": 3.54}, {"member": "In:Ga:Zn = 1:1:4, cooled at 10 K/ps", "note": "Over 6 of 6 sites, with a standard error of about 0.17.", "r²SCAN": 3.74, "HSE06": 3.64, "DD-PBE0": 3.65, "HISS": 3.82, "HSE06, relaxed": 3.63}], "agreement": {"margin": 0.24, "all methods": {"on_each_member's_sign": {"agree": 4, "disagree": 0}, "on_each_pair's_order": {"agree": 2, "disagree": 0, "too_close_to_tell": 4}}, "HSE06 against r²SCAN": {"on_each_member's_sign": {"agree": 4, "disagree": 0}, "on_each_pair's_order": {"agree": 2, "disagree": 0, "too_close_to_tell": 4}, "mean_difference": -0.127, "mean_absolute_difference_as_percent_of_the_mean_size": 3.3, "mean_absolute_difference_in_changes_between_members_as_percent_of_their_mean_size": null}, "DD-PBE0 against r²SCAN": {"on_each_member's_sign": {"agree": 4, "disagree": 0}, "on_each_pair's_order": {"agree": 2, "disagree": 0, "too_close_to_tell": 4}, "mean_difference": -0.12, "mean_absolute_difference_as_percent_of_the_mean_size": 3.1, "mean_absolute_difference_in_changes_between_members_as_percent_of_their_mean_size": null}, "HISS against r²SCAN": {"on_each_member's_sign": {"agree": 4, "disagree": 0}, "on_each_pair's_order": {"agree": 2, "disagree": 0, "too_close_to_tell": 4}, "mean_difference": 0.0675, "mean_absolute_difference_as_percent_of_the_mean_size": 2.3, "mean_absolute_difference_in_changes_between_members_as_percent_of_their_mean_size": null}, "HSE06, relaxed against r²SCAN": {"on_each_member's_sign": {"agree": 4, "disagree": 0}, "on_each_pair's_order": {"agree": 2, "disagree": 0, "too_close_to_tell": 4}, "mean_difference": -0.13, "mean_absolute_difference_as_percent_of_the_mean_size": 3.4, "mean_absolute_difference_in_changes_between_members_as_percent_of_their_mean_size": null}}}, {"quantity": "the mean over sites of the energy of filling the same site's vacancy from H₂, from charge 0 to 0, for each H and with electrons at the conduction edge, in eV", "methods_and_checks": ["Plane-wave PAW DFT, in periodic amorphous cells of about 72 metal atoms that a learned potential quenched and r²SCAN relaxed. r²SCAN found the structures, and the hybrids are single points there. DD-PBE0 has 1/ε∞ of exact exchange, and HISS is a double range-separated hybrid. \"HSE06, relaxed\" is no single point, but has each structure converged again in HSE06. At each charge DFT relaxed starting structures about the site, and for a full shell that stayed there a learned potential proposed more. The lowest form at the site was taken, which needn't be the lowest in the cell. Where hops were searched, it then settled, step by step, into any lower minimum that it reaches with its electrons kept, either over less than 0.2 eV or, if that minimum is no hop away, by a way no higher than its lowest hop. Values are for the settled form unless they say otherwise. At charge 0 only forms with both H on metals were searched, and others may lie lower. At +2, which was searched less widely, the pair is H₂, or one H on metal with a hydroxyl near it. A formation energy has the Fermi level at the conduction edge, counts O from ½O₂ and H from ½H₂ at rest, and has Kumagai and Oba's correction for a charge's images. A level (q/q′) is the Fermi level at which those charges tie. Levels are counted from the same method's conduction edge in the perfect cell, with its atoms at rest, so a negative one is in the gap and a positive one in the band. A site that has no such form, as one that traps nothing, has no value. Two sites of a cell that give the same values, as where they lead to one form, count once. The methods share their sites, so they can agree on a difference that is only the sites' scatter, and the margin is only about one standard error of a difference. From each method's conduction edge, 29 levels lay on average 0.57 eV higher in r²SCAN than in the RPA with G₀W₀'s edge, and 0.40 higher in HSE06 (19 and 14% of G₀W₀'s gap). DD-PBE0's and HISS's differed from the RPA's by 2 and 5% of it (root mean squares), though their gaps are 17% wider. In a larger sample r²SCAN's offset from the RPA was about 60% greater in Ga₂O₃ than in In-rich films, and HSE06's 35% (from seven and eight levels), so both probably understate a fall in levels with Ga. Shallow forms may ionise in a larger cell, and are commonest in films with little Ga. We found no measured thermodynamic level or formation energy of this defect in an amorphous film, so those and their trends with composition are unchecked. HSE06's gap of amorphous InGaZnO₄ is 21% under measured ones, and DD-PBE0's and HISS's are 8 to 9% over."], "members": [{"member": "In:Ga:Zn = 1:1:0, cooled at 10 K/ps", "note": "Over 6 of 8 sites, with a standard error of about 0.08.", "r²SCAN": 0.07, "HSE06": 0.07, "DD-PBE0": 0.04, "HISS": -0.1, "HSE06, relaxed": 0.07}, {"member": "In:Ga:Zn = 1:1:1, cooled at 10 K/ps", "note": "Over 14 of 16 sites, with a standard error of about 0.05.", "r²SCAN": 0.14, "HSE06": 0.18, "DD-PBE0": 0.16, "HISS": 0.07, "HSE06, relaxed": 0.18}, {"member": "In:Ga:Zn = 1:1:2, cooled at 30 K/ps", "note": "Over 7 of 8 sites, with a standard error of about 0.07.", "r²SCAN": 0.13, "HSE06": 0.15, "DD-PBE0": 0.11, "HISS": 0.0, "HSE06, relaxed": 0.15}, {"member": "In:Ga:Zn = 1:1:4, cooled at 10 K/ps", "note": "Over 4 of 6 sites, with a standard error of about 0.11.", "r²SCAN": 0.02, "HSE06": 0.05, "DD-PBE0": 0.03, "HISS": -0.08, "HSE06, relaxed": 0.05}], "agreement": {"margin": 0.15, "all methods": {"on_each_member's_sign": {"agree": 0, "disagree": 0, "too_close_to_tell": 4}, "on_each_pair's_order": {"agree": 0, "disagree": 0, "too_close_to_tell": 6}}, "HSE06 against r²SCAN": {"on_each_member's_sign": {"agree": 0, "disagree": 0, "too_close_to_tell": 4}, "on_each_pair's_order": {"agree": 0, "disagree": 0, "too_close_to_tell": 6}, "mean_difference": 0.0225, "mean_absolute_difference_as_percent_of_the_mean_size": null, "mean_absolute_difference_in_changes_between_members_as_percent_of_their_mean_size": null}, "DD-PBE0 against r²SCAN": {"on_each_member's_sign": {"agree": 0, "disagree": 0, "too_close_to_tell": 4}, "on_each_pair's_order": {"agree": 0, "disagree": 0, "too_close_to_tell": 6}, "mean_difference": -0.005, "mean_absolute_difference_as_percent_of_the_mean_size": null, "mean_absolute_difference_in_changes_between_members_as_percent_of_their_mean_size": null}, "HISS against r²SCAN": {"on_each_member's_sign": {"agree": 0, "disagree": 0, "too_close_to_tell": 4}, "on_each_pair's_order": {"agree": 0, "disagree": 0, "too_close_to_tell": 6}, "mean_difference": -0.118, "mean_absolute_difference_as_percent_of_the_mean_size": null, "mean_absolute_difference_in_changes_between_members_as_percent_of_their_mean_size": null}, "HSE06, relaxed against r²SCAN": {"on_each_member's_sign": {"agree": 0, "disagree": 0, "too_close_to_tell": 4}, "on_each_pair's_order": {"agree": 0, "disagree": 0, "too_close_to_tell": 6}, "mean_difference": 0.0225, "mean_absolute_difference_as_percent_of_the_mean_size": null, "mean_absolute_difference_in_changes_between_members_as_percent_of_their_mean_size": null}}}, {"quantity": "the mean over sites of the energy of filling the same site's vacancy from H₂, from charge +2 to 0, for each H and with electrons at the conduction edge, in eV", "methods_and_checks": ["Plane-wave PAW DFT, in periodic amorphous cells of about 72 metal atoms that a learned potential quenched and r²SCAN relaxed. r²SCAN found the structures, and the hybrids are single points there. DD-PBE0 has 1/ε∞ of exact exchange, and HISS is a double range-separated hybrid. \"HSE06, relaxed\" is no single point, but has each structure converged again in HSE06. At each charge DFT relaxed starting structures about the site, and for a full shell that stayed there a learned potential proposed more. The lowest form at the site was taken, which needn't be the lowest in the cell. Where hops were searched, it then settled, step by step, into any lower minimum that it reaches with its electrons kept, either over less than 0.2 eV or, if that minimum is no hop away, by a way no higher than its lowest hop. Values are for the settled form unless they say otherwise. At charge 0 only forms with both H on metals were searched, and others may lie lower. At +2, which was searched less widely, the pair is H₂, or one H on metal with a hydroxyl near it. A formation energy has the Fermi level at the conduction edge, counts O from ½O₂ and H from ½H₂ at rest, and has Kumagai and Oba's correction for a charge's images. A level (q/q′) is the Fermi level at which those charges tie. Levels are counted from the same method's conduction edge in the perfect cell, with its atoms at rest, so a negative one is in the gap and a positive one in the band. A site that has no such form, as one that traps nothing, has no value. Two sites of a cell that give the same values, as where they lead to one form, count once. The methods share their sites, so they can agree on a difference that is only the sites' scatter, and the margin is only about one standard error of a difference. From each method's conduction edge, 29 levels lay on average 0.57 eV higher in r²SCAN than in the RPA with G₀W₀'s edge, and 0.40 higher in HSE06 (19 and 14% of G₀W₀'s gap). DD-PBE0's and HISS's differed from the RPA's by 2 and 5% of it (root mean squares), though their gaps are 17% wider. In a larger sample r²SCAN's offset from the RPA was about 60% greater in Ga₂O₃ than in In-rich films, and HSE06's 35% (from seven and eight levels), so both probably understate a fall in levels with Ga. Shallow forms may ionise in a larger cell, and are commonest in films with little Ga. We found no measured thermodynamic level or formation energy of this defect in an amorphous film, so those and their trends with composition are unchecked. HSE06's gap of amorphous InGaZnO₄ is 21% under measured ones, and DD-PBE0's and HISS's are 8 to 9% over."], "members": [{"member": "In:Ga:Zn = 1:1:0, cooled at 10 K/ps", "note": "Over 7 of 8 sites, with a standard error of about 0.15.", "r²SCAN": 0.2, "HSE06": 0.03, "DD-PBE0": -0.39, "HISS": -0.42, "HSE06, relaxed": 0.0}, {"member": "In:Ga:Zn = 1:1:1, cooled at 10 K/ps", "note": "Over 14 of 16 sites, with a standard error of about 0.06.", "r²SCAN": 0.24, "HSE06": 0.07, "DD-PBE0": -0.35, "HISS": -0.36, "HSE06, relaxed": 0.04}, {"member": "In:Ga:Zn = 1:1:2, cooled at 30 K/ps", "note": "Over 8 of 8 sites, with a standard error of about 0.10.", "r²SCAN": 0.09, "HSE06": -0.14, "DD-PBE0": -0.59, "HISS": -0.61, "HSE06, relaxed": -0.17}, {"member": "In:Ga:Zn = 1:1:4, cooled at 10 K/ps", "note": "Over 4 of 6 sites, with a standard error of about 0.10.", "r²SCAN": 0.05, "HSE06": -0.15, "DD-PBE0": -0.56, "HISS": -0.57, "HSE06, relaxed": -0.18}], "agreement": {"margin": 0.22, "all methods": {"on_each_member's_sign": {"agree": 0, "disagree": 1, "too_close_to_tell": 3}, "on_each_pair's_order": {"agree": 0, "disagree": 0, "too_close_to_tell": 6}}, "HSE06 against r²SCAN": {"on_each_member's_sign": {"agree": 0, "disagree": 0, "too_close_to_tell": 4}, "on_each_pair's_order": {"agree": 0, "disagree": 0, "too_close_to_tell": 6}, "mean_difference": -0.193, "mean_absolute_difference_as_percent_of_the_mean_size": null, "mean_absolute_difference_in_changes_between_members_as_percent_of_their_mean_size": null}, "DD-PBE0 against r²SCAN": {"on_each_member's_sign": {"agree": 0, "disagree": 1, "too_close_to_tell": 3}, "on_each_pair's_order": {"agree": 0, "disagree": 0, "too_close_to_tell": 6}, "mean_difference": -0.618, "mean_absolute_difference_as_percent_of_the_mean_size": null, "mean_absolute_difference_in_changes_between_members_as_percent_of_their_mean_size": null}, "HISS against r²SCAN": {"on_each_member's_sign": {"agree": 0, "disagree": 1, "too_close_to_tell": 3}, "on_each_pair's_order": {"agree": 0, "disagree": 0, "too_close_to_tell": 6}, "mean_difference": -0.635, "mean_absolute_difference_as_percent_of_the_mean_size": null, "mean_absolute_difference_in_changes_between_members_as_percent_of_their_mean_size": null}, "HSE06, relaxed against r²SCAN": {"on_each_member's_sign": {"agree": 0, "disagree": 0, "too_close_to_tell": 4}, "on_each_pair's_order": {"agree": 0, "disagree": 0, "too_close_to_tell": 6}, "mean_difference": -0.223, "mean_absolute_difference_as_percent_of_the_mean_size": null, "mean_absolute_difference_in_changes_between_members_as_percent_of_their_mean_size": null}}}, {"quantity": "the mean over sites of the barrier of the lowest hop found at charge 0 (H moves among the metals), in eV", "methods_and_checks": ["Plane-wave PAW DFT, in periodic amorphous cells of about 72 metal atoms that a learned potential quenched and r²SCAN relaxed. r²SCAN found the structures, and the hybrids are single points there. DD-PBE0 has 1/ε∞ of exact exchange, and HISS is a double range-separated hybrid. \"HSE06, relaxed\" is no single point, but has each structure converged again in HSE06. At each charge DFT relaxed starting structures about the site, and for a full shell that stayed there a learned potential proposed more. The lowest form at the site was taken, which needn't be the lowest in the cell. Where hops were searched, it then settled, step by step, into any lower minimum that it reaches with its electrons kept, either over less than 0.2 eV or, if that minimum is no hop away, by a way no higher than its lowest hop. Values are for the settled form unless they say otherwise. At charge 0 only forms with both H on metals were searched, and others may lie lower. At +2, which was searched less widely, the pair is H₂, or one H on metal with a hydroxyl near it. A hop moves an O or H by over 1.5 Å to another site, or changes what an H is bonded to. It keeps any trapped electrons at every minimum and saddle on its way, and in r²SCAN has a barrier back of at least 0.15 eV. Its barrier is r²SCAN's highest saddle over the start, with no zero-point energy or correction for images. Where it has several, those within 0.1 eV of that one were tested too, and some lower ones, as where its prefactor is large. Its rate adds the waiting time over any of them that lengthens the wait by a quarter or more in some method. An untested one may still be the slowest. A rate is along that one way, and counts no time in any minimum but the start. A hop's end may fall further. A single hop may be undone, so these aren't the activation energies of diffusion. A hop is a site's lowest of its sort in r²SCAN, even where the defect would sooner ionise. A site has no value where none of that sort was converged, and may have none where its search suggests a lower one, so those that have one needn't be typical. Nor has it one in a method in which the hop is shallow, with a filled level at its start or a counted saddle over the conduction edge or within 0.3 eV of it. Two sites of a cell that give the same values, as where they lead to one form, count once. The methods share their sites, so they can agree on a difference that is only the sites' scatter, and the margin is only about one standard error of a difference. Against the RPA at the same structures, 36 barriers of defects with H were on average 12% lower in r²SCAN, and 7 to 8% in HSE06 and DD-PBE0, while HISS's scattered by 12%. For 24 of bare vacancies, the root mean square difference was 5% in HSE06 and DD-PBE0, 10% in r²SCAN and 14% in HISS. Converged again in cells eight times as large, in r²SCAN at the lower cutoff, 61 barriers moved by 0.10 eV (root mean square; 12% of their mean), and most where the defect rearranges the film widely. Nine more had saddles whose filled level lay over r²SCAN's conduction edge or within 0.3 eV of it, and at least four of those ionised. Even with their electrons kept at the defect, the nine fell by 25% on average (17% in HSE06 at those structures), and two by over 75%. We found no measured barrier or rate that is known to be this defect's, so these values are unchecked. Models of films' anneals and transistors' drift that were built on like calculations have missed their tests against measurements."], "members": [{"member": "In:Ga:Zn = 1:1:0, cooled at 10 K/ps", "note": "Over 8 of 8 sites, with a standard error of about 0.18.", "r²SCAN": 1.06, "HSE06": 1.05, "DD-PBE0": 1.05, "HISS": 1.05, "HSE06, relaxed": 1.06}, {"member": "In:Ga:Zn = 1:1:1, cooled at 10 K/ps", "note": "Over 13 of 16 sites, with a standard error of about 0.13.", "r²SCAN": 0.76, "HSE06": 0.77, "DD-PBE0": 0.78, "HISS": 0.83, "HSE06, relaxed": 0.77}, {"member": "In:Ga:Zn = 1:1:2, cooled at 30 K/ps", "note": "Over 8 of 8 sites, with a standard error of about 0.14. In r²SCAN the defect would probably ionise first at 1 of them.", "r²SCAN": 0.85, "HSE06": 0.92, "DD-PBE0": 0.94, "HISS": 1.03, "HSE06, relaxed": 0.91}, {"member": "In:Ga:Zn = 1:1:4, cooled at 10 K/ps", "note": "Over 6 of 6 sites, with a standard error of about 0.20.", "r²SCAN": 0.75, "HSE06": 0.76, "DD-PBE0": 0.77, "HISS": 0.83, "HSE06, relaxed": 0.76}], "agreement": {"margin": 0.28, "all methods": {"on_each_member's_sign": {"agree": 4, "disagree": 0}, "on_each_pair's_order": {"agree": 0, "disagree": 0, "too_close_to_tell": 6}}, "HSE06 against r²SCAN": {"on_each_member's_sign": {"agree": 4, "disagree": 0}, "on_each_pair's_order": {"agree": 1, "disagree": 0, "too_close_to_tell": 5}, "mean_difference": 0.02, "mean_absolute_difference_as_percent_of_the_mean_size": 2.9, "mean_absolute_difference_in_changes_between_members_as_percent_of_their_mean_size": null}, "DD-PBE0 against r²SCAN": {"on_each_member's_sign": {"agree": 4, "disagree": 0}, "on_each_pair's_order": {"agree": 0, "disagree": 0, "too_close_to_tell": 6}, "mean_difference": 0.03, "mean_absolute_difference_as_percent_of_the_mean_size": 4.1, "mean_absolute_difference_in_changes_between_members_as_percent_of_their_mean_size": null}, "HISS against r²SCAN": {"on_each_member's_sign": {"agree": 4, "disagree": 0}, "on_each_pair's_order": {"agree": 0, "disagree": 0, "too_close_to_tell": 6}, "mean_difference": 0.08, "mean_absolute_difference_as_percent_of_the_mean_size": 9.9, "mean_absolute_difference_in_changes_between_members_as_percent_of_their_mean_size": null}, "HSE06, relaxed against r²SCAN": {"on_each_member's_sign": {"agree": 4, "disagree": 0}, "on_each_pair's_order": {"agree": 2, "disagree": 0, "too_close_to_tell": 4}, "mean_difference": 0.02, "mean_absolute_difference_as_percent_of_the_mean_size": 2.3, "mean_absolute_difference_in_changes_between_members_as_percent_of_their_mean_size": null}}}, {"quantity": "the mean over sites of log10 of the rate per second of the lowest hop found at charge 0 (H moves among the metals), at 400 °C", "methods_and_checks": ["Plane-wave PAW DFT, in periodic amorphous cells of about 72 metal atoms that a learned potential quenched and r²SCAN relaxed. r²SCAN found the structures, and the hybrids are single points there. DD-PBE0 has 1/ε∞ of exact exchange, and HISS is a double range-separated hybrid. \"HSE06, relaxed\" is no single point, but has each structure converged again in HSE06. At each charge DFT relaxed starting structures about the site, and for a full shell that stayed there a learned potential proposed more. The lowest form at the site was taken, which needn't be the lowest in the cell. Where hops were searched, it then settled, step by step, into any lower minimum that it reaches with its electrons kept, either over less than 0.2 eV or, if that minimum is no hop away, by a way no higher than its lowest hop. Values are for the settled form unless they say otherwise. At charge 0 only forms with both H on metals were searched, and others may lie lower. At +2, which was searched less widely, the pair is H₂, or one H on metal with a hydroxyl near it. A hop moves an O or H by over 1.5 Å to another site, or changes what an H is bonded to. It keeps any trapped electrons at every minimum and saddle on its way, and in r²SCAN has a barrier back of at least 0.15 eV. Its barrier is r²SCAN's highest saddle over the start, with no zero-point energy or correction for images. Where it has several, those within 0.1 eV of that one were tested too, and some lower ones, as where its prefactor is large. Its rate adds the waiting time over any of them that lengthens the wait by a quarter or more in some method. An untested one may still be the slowest. A rate is along that one way, and counts no time in any minimum but the start. A hop's end may fall further. A single hop may be undone, so these aren't the activation energies of diffusion. A hop is a site's lowest of its sort in r²SCAN, even where the defect would sooner ionise. A site has no value where none of that sort was converged, and may have none where its search suggests a lower one, so those that have one needn't be typical. Nor has it one in a method in which the hop is shallow, with a filled level at its start or a counted saddle over the conduction edge or within 0.3 eV of it. Rates are from harmonic transition-state theory with quantum modes and no thermal expansion, times Skodje and Truhlar's tunnelling factor for a parabolic barrier. A prefactor is one saddle's rate divided by exp(−barrier/kT), so it includes the zero-point energy, which the barrier leaves out. Every method's rate has r²SCAN's prefactor, in which any other mode within 15 cm⁻¹ of zero counts as 15. Two sites of a cell that give the same values, as where they lead to one form, count once. The methods share their sites, so they can agree on a difference that is only the sites' scatter, and the margin is only about one standard error of a difference. Against the RPA at the same structures, 36 barriers of defects with H were on average 12% lower in r²SCAN, and 7 to 8% in HSE06 and DD-PBE0, while HISS's scattered by 12%. For 24 of bare vacancies, the root mean square difference was 5% in HSE06 and DD-PBE0, 10% in r²SCAN and 14% in HISS. Converged again in cells eight times as large, in r²SCAN at the lower cutoff, 61 barriers moved by 0.10 eV (root mean square; 12% of their mean), and most where the defect rearranges the film widely. Nine more had saddles whose filled level lay over r²SCAN's conduction edge or within 0.3 eV of it, and at least four of those ionised. Even with their electrons kept at the defect, the nine fell by 25% on average (17% in HSE06 at those structures), and two by over 75%. We found no measured barrier or rate that is known to be this defect's, so these values are unchecked. Models of films' anneals and transistors' drift that were built on like calculations have missed their tests against measurements."], "members": [{"member": "In:Ga:Zn = 1:1:0, cooled at 10 K/ps", "note": "Over 8 of 8 sites, with a standard error of about 1.38. At 1 of the 8 sites the hop is too fast for the theory in some method, and the mean takes its formula's rate all the same, up to kT/h.", "r²SCAN": 5.1, "HSE06": 5.1, "DD-PBE0": 5.1, "HISS": 5.0, "HSE06, relaxed": 5.1}, {"member": "In:Ga:Zn = 1:1:1, cooled at 10 K/ps", "note": "Over 13 of 16 sites, with a standard error of about 0.91.", "r²SCAN": 7.6, "HSE06": 7.5, "DD-PBE0": 7.4, "HISS": 7.0, "HSE06, relaxed": 7.5}, {"member": "In:Ga:Zn = 1:1:2, cooled at 30 K/ps", "note": "Over 8 of 8 sites, with a standard error of about 1.10. In r²SCAN the defect would probably ionise first at 1 of them.", "r²SCAN": 7.0, "HSE06": 6.6, "DD-PBE0": 6.4, "HISS": 5.8, "HSE06, relaxed": 6.6}, {"member": "In:Ga:Zn = 1:1:4, cooled at 10 K/ps", "note": "Over 6 of 6 sites, with a standard error of about 1.71.", "r²SCAN": 7.0, "HSE06": 6.9, "DD-PBE0": 6.9, "HISS": 6.4, "HSE06, relaxed": 6.9}], "agreement": {"margin": 2.42, "all methods": {"on_each_member's_sign": {"agree": 4, "disagree": 0}, "on_each_pair's_order": {"agree": 0, "disagree": 0, "too_close_to_tell": 6}}, "HSE06 against r²SCAN": {"on_each_member's_sign": {"agree": 4, "disagree": 0}, "on_each_pair's_order": {"agree": 0, "disagree": 0, "too_close_to_tell": 6}, "mean_difference": -0.15, "mean_absolute_difference_as_percent_of_the_mean_size": 2.2, "mean_absolute_difference_in_changes_between_members_as_percent_of_their_mean_size": null}, "DD-PBE0 against r²SCAN": {"on_each_member's_sign": {"agree": 4, "disagree": 0}, "on_each_pair's_order": {"agree": 0, "disagree": 0, "too_close_to_tell": 6}, "mean_difference": -0.225, "mean_absolute_difference_as_percent_of_the_mean_size": 3.4, "mean_absolute_difference_in_changes_between_members_as_percent_of_their_mean_size": null}, "HISS against r²SCAN": {"on_each_member's_sign": {"agree": 4, "disagree": 0}, "on_each_pair's_order": {"agree": 0, "disagree": 0, "too_close_to_tell": 6}, "mean_difference": -0.625, "mean_absolute_difference_as_percent_of_the_mean_size": 9.4, "mean_absolute_difference_in_changes_between_members_as_percent_of_their_mean_size": null}, "HSE06, relaxed against r²SCAN": {"on_each_member's_sign": {"agree": 4, "disagree": 0}, "on_each_pair's_order": {"agree": 0, "disagree": 0, "too_close_to_tell": 6}, "mean_difference": -0.15, "mean_absolute_difference_as_percent_of_the_mean_size": 2.2, "mean_absolute_difference_in_changes_between_members_as_percent_of_their_mean_size": null}}}, {"quantity": "the mean over sites of the barrier of the lowest hop found at charge 0 (from two H on metals to H₂), in eV", "methods_and_checks": ["Plane-wave PAW DFT, in periodic amorphous cells of about 72 metal atoms that a learned potential quenched and r²SCAN relaxed. r²SCAN found the structures, and the hybrids are single points there. DD-PBE0 has 1/ε∞ of exact exchange, and HISS is a double range-separated hybrid. \"HSE06, relaxed\" is no single point, but has each structure converged again in HSE06. At each charge DFT relaxed starting structures about the site, and for a full shell that stayed there a learned potential proposed more. The lowest form at the site was taken, which needn't be the lowest in the cell. Where hops were searched, it then settled, step by step, into any lower minimum that it reaches with its electrons kept, either over less than 0.2 eV or, if that minimum is no hop away, by a way no higher than its lowest hop. Values are for the settled form unless they say otherwise. At charge 0 only forms with both H on metals were searched, and others may lie lower. At +2, which was searched less widely, the pair is H₂, or one H on metal with a hydroxyl near it. A hop moves an O or H by over 1.5 Å to another site, or changes what an H is bonded to. It keeps any trapped electrons at every minimum and saddle on its way, and in r²SCAN has a barrier back of at least 0.15 eV. Its barrier is r²SCAN's highest saddle over the start, with no zero-point energy or correction for images. Where it has several, those within 0.1 eV of that one were tested too, and some lower ones, as where its prefactor is large. Its rate adds the waiting time over any of them that lengthens the wait by a quarter or more in some method. An untested one may still be the slowest. A rate is along that one way, and counts no time in any minimum but the start. A hop's end may fall further. A single hop may be undone, so these aren't the activation energies of diffusion. A hop is a site's lowest of its sort in r²SCAN, even where the defect would sooner ionise. A site has no value where none of that sort was converged, and may have none where its search suggests a lower one, so those that have one needn't be typical. Nor has it one in a method in which the hop is shallow, with a filled level at its start or a counted saddle over the conduction edge or within 0.3 eV of it. Two sites of a cell that give the same values, as where they lead to one form, count once. The methods share their sites, so they can agree on a difference that is only the sites' scatter, and the margin is only about one standard error of a difference. Against the RPA at the same structures, 36 barriers of defects with H were on average 12% lower in r²SCAN, and 7 to 8% in HSE06 and DD-PBE0, while HISS's scattered by 12%. For 24 of bare vacancies, the root mean square difference was 5% in HSE06 and DD-PBE0, 10% in r²SCAN and 14% in HISS. Converged again in cells eight times as large, in r²SCAN at the lower cutoff, 61 barriers moved by 0.10 eV (root mean square; 12% of their mean), and most where the defect rearranges the film widely. Nine more had saddles whose filled level lay over r²SCAN's conduction edge or within 0.3 eV of it, and at least four of those ionised. Even with their electrons kept at the defect, the nine fell by 25% on average (17% in HSE06 at those structures), and two by over 75%. We found no measured barrier or rate that is known to be this defect's, so these values are unchecked. Models of films' anneals and transistors' drift that were built on like calculations have missed their tests against measurements."], "members": [{"member": "In:Ga:Zn = 1:1:0, cooled at 10 K/ps", "note": "Over 7 of 8 sites, with a standard error of about 0.06. In r²SCAN the hop is shallow at 2 of them, where a larger cell would probably lower its barrier.", "HSE06": 1.48, "DD-PBE0": 1.54, "HISS": 1.73, "HSE06, relaxed": 1.49}, {"member": "In:Ga:Zn = 1:1:1, cooled at 10 K/ps", "note": "Over 13 of 16 sites, with a standard error of about 0.05. In r²SCAN the hop is shallow at 3 of them, where a larger cell would probably lower its barrier.", "HSE06": 1.31, "DD-PBE0": 1.36, "HISS": 1.49, "HSE06, relaxed": 1.31}, {"member": "In:Ga:Zn = 1:1:2, cooled at 30 K/ps", "note": "Over 7 of 8 sites, with a standard error of about 0.15. In r²SCAN the defect would probably ionise first at 1 of them.", "r²SCAN": 1.1, "HSE06": 1.2, "DD-PBE0": 1.26, "HISS": 1.43, "HSE06, relaxed": 1.21}, {"member": "In:Ga:Zn = 1:1:4, cooled at 10 K/ps", "note": "Over 6 of 6 sites, with a standard error of about 0.13. In r²SCAN the hop is shallow at 2 of them, where a larger cell would probably lower its barrier.", "HSE06": 1.64, "DD-PBE0": 1.69, "HISS": 1.87, "HSE06, relaxed": 1.64}], "agreement": {"margin": 0.21, "all methods": {"on_each_member's_sign": {"agree": 4, "disagree": 0}, "on_each_pair's_order": {"agree": 3, "disagree": 0, "too_close_to_tell": 3}}, "DD-PBE0 against HSE06": {"on_each_member's_sign": {"agree": 4, "disagree": 0}, "on_each_pair's_order": {"agree": 3, "disagree": 0, "too_close_to_tell": 3}, "mean_difference": 0.055, "mean_absolute_difference_as_percent_of_the_mean_size": 3.9, "mean_absolute_difference_in_changes_between_members_as_percent_of_their_mean_size": 2.7}, "HISS against HSE06": {"on_each_member's_sign": {"agree": 4, "disagree": 0}, "on_each_pair's_order": {"agree": 3, "disagree": 0, "too_close_to_tell": 3}, "mean_difference": 0.223, "mean_absolute_difference_as_percent_of_the_mean_size": 15.8, "mean_absolute_difference_in_changes_between_members_as_percent_of_their_mean_size": 14.1}, "HSE06, relaxed against HSE06": {"on_each_member's_sign": {"agree": 4, "disagree": 0}, "on_each_pair's_order": {"agree": 3, "disagree": 0, "too_close_to_tell": 3}, "mean_difference": 0.005, "mean_absolute_difference_as_percent_of_the_mean_size": 0.4, "mean_absolute_difference_in_changes_between_members_as_percent_of_their_mean_size": 2.7}}}, {"quantity": "the mean over sites of log10 of the rate per second of the lowest hop found at charge 0 (from two H on metals to H₂), at 400 °C", "methods_and_checks": ["Plane-wave PAW DFT, in periodic amorphous cells of about 72 metal atoms that a learned potential quenched and r²SCAN relaxed. r²SCAN found the structures, and the hybrids are single points there. DD-PBE0 has 1/ε∞ of exact exchange, and HISS is a double range-separated hybrid. \"HSE06, relaxed\" is no single point, but has each structure converged again in HSE06. At each charge DFT relaxed starting structures about the site, and for a full shell that stayed there a learned potential proposed more. The lowest form at the site was taken, which needn't be the lowest in the cell. Where hops were searched, it then settled, step by step, into any lower minimum that it reaches with its electrons kept, either over less than 0.2 eV or, if that minimum is no hop away, by a way no higher than its lowest hop. Values are for the settled form unless they say otherwise. At charge 0 only forms with both H on metals were searched, and others may lie lower. At +2, which was searched less widely, the pair is H₂, or one H on metal with a hydroxyl near it. A hop moves an O or H by over 1.5 Å to another site, or changes what an H is bonded to. It keeps any trapped electrons at every minimum and saddle on its way, and in r²SCAN has a barrier back of at least 0.15 eV. Its barrier is r²SCAN's highest saddle over the start, with no zero-point energy or correction for images. Where it has several, those within 0.1 eV of that one were tested too, and some lower ones, as where its prefactor is large. Its rate adds the waiting time over any of them that lengthens the wait by a quarter or more in some method. An untested one may still be the slowest. A rate is along that one way, and counts no time in any minimum but the start. A hop's end may fall further. A single hop may be undone, so these aren't the activation energies of diffusion. A hop is a site's lowest of its sort in r²SCAN, even where the defect would sooner ionise. A site has no value where none of that sort was converged, and may have none where its search suggests a lower one, so those that have one needn't be typical. Nor has it one in a method in which the hop is shallow, with a filled level at its start or a counted saddle over the conduction edge or within 0.3 eV of it. Rates are from harmonic transition-state theory with quantum modes and no thermal expansion, times Skodje and Truhlar's tunnelling factor for a parabolic barrier. A prefactor is one saddle's rate divided by exp(−barrier/kT), so it includes the zero-point energy, which the barrier leaves out. Every method's rate has r²SCAN's prefactor, in which any other mode within 15 cm⁻¹ of zero counts as 15. Two sites of a cell that give the same values, as where they lead to one form, count once. The methods share their sites, so they can agree on a difference that is only the sites' scatter, and the margin is only about one standard error of a difference. Against the RPA at the same structures, 36 barriers of defects with H were on average 12% lower in r²SCAN, and 7 to 8% in HSE06 and DD-PBE0, while HISS's scattered by 12%. For 24 of bare vacancies, the root mean square difference was 5% in HSE06 and DD-PBE0, 10% in r²SCAN and 14% in HISS. Converged again in cells eight times as large, in r²SCAN at the lower cutoff, 61 barriers moved by 0.10 eV (root mean square; 12% of their mean), and most where the defect rearranges the film widely. Nine more had saddles whose filled level lay over r²SCAN's conduction edge or within 0.3 eV of it, and at least four of those ionised. Even with their electrons kept at the defect, the nine fell by 25% on average (17% in HSE06 at those structures), and two by over 75%. We found no measured barrier or rate that is known to be this defect's, so these values are unchecked. Models of films' anneals and transistors' drift that were built on like calculations have missed their tests against measurements."], "members": [{"member": "In:Ga:Zn = 1:1:0, cooled at 10 K/ps", "note": "Over 7 of 8 sites, with a standard error of about 0.53. In r²SCAN the hop is shallow at 2 of them, where a larger cell would probably lower its barrier.", "HSE06": 2.7, "DD-PBE0": 2.3, "HISS": 0.9, "HSE06, relaxed": 2.7}, {"member": "In:Ga:Zn = 1:1:1, cooled at 10 K/ps", "note": "Over 13 of 16 sites, with a standard error of about 0.51. In r²SCAN the hop is shallow at 3 of them, where a larger cell would probably lower its barrier.", "HSE06": 3.8, "DD-PBE0": 3.4, "HISS": 2.4, "HSE06, relaxed": 3.8}, {"member": "In:Ga:Zn = 1:1:2, cooled at 30 K/ps", "note": "Over 7 of 8 sites, with a standard error of about 0.88. In r²SCAN the defect would probably ionise first at 1 of them.", "r²SCAN": 5.6, "HSE06": 4.9, "DD-PBE0": 4.4, "HISS": 3.2, "HSE06, relaxed": 4.8}, {"member": "In:Ga:Zn = 1:1:4, cooled at 10 K/ps", "note": "Over 6 of 6 sites, with a standard error of about 1.31. In r²SCAN the hop is shallow at 2 of them, where a larger cell would probably lower its barrier.", "HSE06": 1.6, "DD-PBE0": 1.2, "HISS": -0.1, "HSE06, relaxed": 1.6}], "agreement": {"margin": 1.85, "all methods": {"on_each_member's_sign": {"agree": 2, "disagree": 0, "too_close_to_tell": 2}, "on_each_pair's_order": {"agree": 3, "disagree": 0, "too_close_to_tell": 3}}, "DD-PBE0 against HSE06": {"on_each_member's_sign": {"agree": 3, "disagree": 0, "too_close_to_tell": 1}, "on_each_pair's_order": {"agree": 3, "disagree": 0, "too_close_to_tell": 3}, "mean_difference": -0.425, "mean_absolute_difference_as_percent_of_the_mean_size": 13.1, "mean_absolute_difference_in_changes_between_members_as_percent_of_their_mean_size": null}, "HISS against HSE06": {"on_each_member's_sign": {"agree": 2, "disagree": 0, "too_close_to_tell": 2}, "on_each_pair's_order": {"agree": 3, "disagree": 0, "too_close_to_tell": 3}, "mean_difference": -1.65, "mean_absolute_difference_as_percent_of_the_mean_size": 50.8, "mean_absolute_difference_in_changes_between_members_as_percent_of_their_mean_size": null}, "HSE06, relaxed against HSE06": {"on_each_member's_sign": {"agree": 3, "disagree": 0, "too_close_to_tell": 1}, "on_each_pair's_order": {"agree": 3, "disagree": 0, "too_close_to_tell": 3}, "mean_difference": -0.025, "mean_absolute_difference_as_percent_of_the_mean_size": 0.8, "mean_absolute_difference_in_changes_between_members_as_percent_of_their_mean_size": null}}}, {"quantity": "the mean over sites of the barrier of the lowest hop found at charge 0 (from two H on metals to one H on metal and a hydroxyl), in eV", "methods_and_checks": ["Plane-wave PAW DFT, in periodic amorphous cells of about 72 metal atoms that a learned potential quenched and r²SCAN relaxed. r²SCAN found the structures, and the hybrids are single points there. DD-PBE0 has 1/ε∞ of exact exchange, and HISS is a double range-separated hybrid. \"HSE06, relaxed\" is no single point, but has each structure converged again in HSE06. At each charge DFT relaxed starting structures about the site, and for a full shell that stayed there a learned potential proposed more. The lowest form at the site was taken, which needn't be the lowest in the cell. Where hops were searched, it then settled, step by step, into any lower minimum that it reaches with its electrons kept, either over less than 0.2 eV or, if that minimum is no hop away, by a way no higher than its lowest hop. Values are for the settled form unless they say otherwise. At charge 0 only forms with both H on metals were searched, and others may lie lower. At +2, which was searched less widely, the pair is H₂, or one H on metal with a hydroxyl near it. A hop moves an O or H by over 1.5 Å to another site, or changes what an H is bonded to. It keeps any trapped electrons at every minimum and saddle on its way, and in r²SCAN has a barrier back of at least 0.15 eV. Its barrier is r²SCAN's highest saddle over the start, with no zero-point energy or correction for images. Where it has several, those within 0.1 eV of that one were tested too, and some lower ones, as where its prefactor is large. Its rate adds the waiting time over any of them that lengthens the wait by a quarter or more in some method. An untested one may still be the slowest. A rate is along that one way, and counts no time in any minimum but the start. A hop's end may fall further. A single hop may be undone, so these aren't the activation energies of diffusion. A hop is a site's lowest of its sort in r²SCAN, even where the defect would sooner ionise. A site has no value where none of that sort was converged, and may have none where its search suggests a lower one, so those that have one needn't be typical. Nor has it one in a method in which the hop is shallow, with a filled level at its start or a counted saddle over the conduction edge or within 0.3 eV of it. Two sites of a cell that give the same values, as where they lead to one form, count once. The methods share their sites, so they can agree on a difference that is only the sites' scatter, and the margin is only about one standard error of a difference. Against the RPA at the same structures, 36 barriers of defects with H were on average 12% lower in r²SCAN, and 7 to 8% in HSE06 and DD-PBE0, while HISS's scattered by 12%. For 24 of bare vacancies, the root mean square difference was 5% in HSE06 and DD-PBE0, 10% in r²SCAN and 14% in HISS. Converged again in cells eight times as large, in r²SCAN at the lower cutoff, 61 barriers moved by 0.10 eV (root mean square; 12% of their mean), and most where the defect rearranges the film widely. Nine more had saddles whose filled level lay over r²SCAN's conduction edge or within 0.3 eV of it, and at least four of those ionised. Even with their electrons kept at the defect, the nine fell by 25% on average (17% in HSE06 at those structures), and two by over 75%. We found no measured barrier or rate that is known to be this defect's, so these values are unchecked. Models of films' anneals and transistors' drift that were built on like calculations have missed their tests against measurements."], "members": [{"member": "In:Ga:Zn = 1:1:0, cooled at 10 K/ps", "note": "Over 5 of 8 sites, with a standard error of about 0.04.", "r²SCAN": 1.29, "HSE06": 1.3, "DD-PBE0": 1.33, "HISS": 1.44, "HSE06, relaxed": 1.3}, {"member": "In:Ga:Zn = 1:1:1, cooled at 10 K/ps", "note": "Over 11 of 16 sites, with a standard error of about 0.10.", "r²SCAN": 1.23, "HSE06": 1.3, "DD-PBE0": 1.34, "HISS": 1.54, "HSE06, relaxed": 1.3}, {"member": "In:Ga:Zn = 1:1:2, cooled at 30 K/ps", "note": "Over 7 of 8 sites, with a standard error of about 0.17. In r²SCAN the defect would probably ionise first at 1 of them.", "r²SCAN": 1.03, "HSE06": 1.1, "DD-PBE0": 1.15, "HISS": 1.32, "HSE06, relaxed": 1.11}, {"member": "In:Ga:Zn = 1:1:4, cooled at 10 K/ps", "note": "Over 6 of 6 sites, with a standard error of about 0.11.", "r²SCAN": 1.41, "HSE06": 1.5, "DD-PBE0": 1.53, "HISS": 1.72, "HSE06, relaxed": 1.5}], "agreement": {"margin": 0.25, "all methods": {"on_each_member's_sign": {"agree": 4, "disagree": 0}, "on_each_pair's_order": {"agree": 1, "disagree": 0, "too_close_to_tell": 5}}, "HSE06 against r²SCAN": {"on_each_member's_sign": {"agree": 4, "disagree": 0}, "on_each_pair's_order": {"agree": 1, "disagree": 0, "too_close_to_tell": 5}, "mean_difference": 0.06, "mean_absolute_difference_as_percent_of_the_mean_size": 4.8, "mean_absolute_difference_in_changes_between_members_as_percent_of_their_mean_size": null}, "DD-PBE0 against r²SCAN": {"on_each_member's_sign": {"agree": 4, "disagree": 0}, "on_each_pair's_order": {"agree": 1, "disagree": 0, "too_close_to_tell": 5}, "mean_difference": 0.0975, "mean_absolute_difference_as_percent_of_the_mean_size": 7.9, "mean_absolute_difference_in_changes_between_members_as_percent_of_their_mean_size": null}, "HISS against r²SCAN": {"on_each_member's_sign": {"agree": 4, "disagree": 0}, "on_each_pair's_order": {"agree": 1, "disagree": 0, "too_close_to_tell": 5}, "mean_difference": 0.265, "mean_absolute_difference_as_percent_of_the_mean_size": 21.4, "mean_absolute_difference_in_changes_between_members_as_percent_of_their_mean_size": null}, "HSE06, relaxed against r²SCAN": {"on_each_member's_sign": {"agree": 4, "disagree": 0}, "on_each_pair's_order": {"agree": 1, "disagree": 0, "too_close_to_tell": 5}, "mean_difference": 0.0625, "mean_absolute_difference_as_percent_of_the_mean_size": 5.0, "mean_absolute_difference_in_changes_between_members_as_percent_of_their_mean_size": null}}}, {"quantity": "the mean over sites of log10 of the rate per second of the lowest hop found at charge 0 (from two H on metals to one H on metal and a hydroxyl), at 400 °C", "methods_and_checks": ["Plane-wave PAW DFT, in periodic amorphous cells of about 72 metal atoms that a learned potential quenched and r²SCAN relaxed. r²SCAN found the structures, and the hybrids are single points there. DD-PBE0 has 1/ε∞ of exact exchange, and HISS is a double range-separated hybrid. \"HSE06, relaxed\" is no single point, but has each structure converged again in HSE06. At each charge DFT relaxed starting structures about the site, and for a full shell that stayed there a learned potential proposed more. The lowest form at the site was taken, which needn't be the lowest in the cell. Where hops were searched, it then settled, step by step, into any lower minimum that it reaches with its electrons kept, either over less than 0.2 eV or, if that minimum is no hop away, by a way no higher than its lowest hop. Values are for the settled form unless they say otherwise. At charge 0 only forms with both H on metals were searched, and others may lie lower. At +2, which was searched less widely, the pair is H₂, or one H on metal with a hydroxyl near it. A hop moves an O or H by over 1.5 Å to another site, or changes what an H is bonded to. It keeps any trapped electrons at every minimum and saddle on its way, and in r²SCAN has a barrier back of at least 0.15 eV. Its barrier is r²SCAN's highest saddle over the start, with no zero-point energy or correction for images. Where it has several, those within 0.1 eV of that one were tested too, and some lower ones, as where its prefactor is large. Its rate adds the waiting time over any of them that lengthens the wait by a quarter or more in some method. An untested one may still be the slowest. A rate is along that one way, and counts no time in any minimum but the start. A hop's end may fall further. A single hop may be undone, so these aren't the activation energies of diffusion. A hop is a site's lowest of its sort in r²SCAN, even where the defect would sooner ionise. A site has no value where none of that sort was converged, and may have none where its search suggests a lower one, so those that have one needn't be typical. Nor has it one in a method in which the hop is shallow, with a filled level at its start or a counted saddle over the conduction edge or within 0.3 eV of it. Rates are from harmonic transition-state theory with quantum modes and no thermal expansion, times Skodje and Truhlar's tunnelling factor for a parabolic barrier. A prefactor is one saddle's rate divided by exp(−barrier/kT), so it includes the zero-point energy, which the barrier leaves out. Every method's rate has r²SCAN's prefactor, in which any other mode within 15 cm⁻¹ of zero counts as 15. Two sites of a cell that give the same values, as where they lead to one form, count once. The methods share their sites, so they can agree on a difference that is only the sites' scatter, and the margin is only about one standard error of a difference. Against the RPA at the same structures, 36 barriers of defects with H were on average 12% lower in r²SCAN, and 7 to 8% in HSE06 and DD-PBE0, while HISS's scattered by 12%. For 24 of bare vacancies, the root mean square difference was 5% in HSE06 and DD-PBE0, 10% in r²SCAN and 14% in HISS. Converged again in cells eight times as large, in r²SCAN at the lower cutoff, 61 barriers moved by 0.10 eV (root mean square; 12% of their mean), and most where the defect rearranges the film widely. Nine more had saddles whose filled level lay over r²SCAN's conduction edge or within 0.3 eV of it, and at least four of those ionised. Even with their electrons kept at the defect, the nine fell by 25% on average (17% in HSE06 at those structures), and two by over 75%. We found no measured barrier or rate that is known to be this defect's, so these values are unchecked. Models of films' anneals and transistors' drift that were built on like calculations have missed their tests against measurements."], "members": [{"member": "In:Ga:Zn = 1:1:0, cooled at 10 K/ps", "note": "Over 5 of 8 sites, with a standard error of about 0.29.", "r²SCAN": 4.1, "HSE06": 4.1, "DD-PBE0": 3.9, "HISS": 3.0, "HSE06, relaxed": 4.1}, {"member": "In:Ga:Zn = 1:1:1, cooled at 10 K/ps", "note": "Over 11 of 16 sites, with a standard error of about 0.65.", "r²SCAN": 5.0, "HSE06": 4.5, "DD-PBE0": 4.2, "HISS": 2.7, "HSE06, relaxed": 4.5}, {"member": "In:Ga:Zn = 1:1:2, cooled at 30 K/ps", "note": "Over 7 of 8 sites, with a standard error of about 1.19. In r²SCAN the defect would probably ionise first at 1 of them.", "r²SCAN": 6.1, "HSE06": 5.5, "DD-PBE0": 5.2, "HISS": 3.9, "HSE06, relaxed": 5.5}, {"member": "In:Ga:Zn = 1:1:4, cooled at 10 K/ps", "note": "Over 6 of 6 sites, with a standard error of about 0.83.", "r²SCAN": 3.0, "HSE06": 2.3, "DD-PBE0": 2.1, "HISS": 0.7, "HSE06, relaxed": 2.3}], "agreement": {"margin": 1.69, "all methods": {"on_each_member's_sign": {"agree": 3, "disagree": 0, "too_close_to_tell": 1}, "on_each_pair's_order": {"agree": 2, "disagree": 0, "too_close_to_tell": 4}}, "HSE06 against r²SCAN": {"on_each_member's_sign": {"agree": 4, "disagree": 0}, "on_each_pair's_order": {"agree": 2, "disagree": 0, "too_close_to_tell": 4}, "mean_difference": -0.45, "mean_absolute_difference_as_percent_of_the_mean_size": 9.9, "mean_absolute_difference_in_changes_between_members_as_percent_of_their_mean_size": 21.6}, "DD-PBE0 against r²SCAN": {"on_each_member's_sign": {"agree": 4, "disagree": 0}, "on_each_pair's_order": {"agree": 2, "disagree": 0, "too_close_to_tell": 4}, "mean_difference": -0.7, "mean_absolute_difference_as_percent_of_the_mean_size": 15.4, "mean_absolute_difference_in_changes_between_members_as_percent_of_their_mean_size": 21.6}, "HISS against r²SCAN": {"on_each_member's_sign": {"agree": 3, "disagree": 0, "too_close_to_tell": 1}, "on_each_pair's_order": {"agree": 2, "disagree": 0, "too_close_to_tell": 4}, "mean_difference": -1.97, "mean_absolute_difference_as_percent_of_the_mean_size": 43.4, "mean_absolute_difference_in_changes_between_members_as_percent_of_their_mean_size": 36.3}, "HSE06, relaxed against r²SCAN": {"on_each_member's_sign": {"agree": 4, "disagree": 0}, "on_each_pair's_order": {"agree": 2, "disagree": 0, "too_close_to_tell": 4}, "mean_difference": -0.45, "mean_absolute_difference_as_percent_of_the_mean_size": 9.9, "mean_absolute_difference_in_changes_between_members_as_percent_of_their_mean_size": 21.6}}}]}